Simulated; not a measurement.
{"formula": "Mo2(PO4)3", "space_group": "P-1", "property": "magnetic ground state among collinear orders", "method": {"name": "r²SCAN+U (U = 2.7 eV on Mo)", "program": "dft", "known_error": "On oxides and halides with a U in our tests, it told rightly whether a magnet has a net moment or is an antiferromagnet in 158 of 184, missed measured ordered moments by 0.3 μB on average, and gave an order to 10 of 11 that really have none. Its competing phases and elements may have used any of our builds. Put on one zero, their energies agreed within 0.13 meV per atom in nine of ten, but about one magnetic run in fifty ended in another state."}, "notes": ["The moments are spins alone, and a site's is that within a sphere whose radius is about 0.4 of its atom's shortest bond. That holds only a third to three quarters of a 4d or 5d ion's spin.", "A label such as Mo1 counts that element's sites, in the structure's order.", "The gap in r²SCAN+U may be too narrow, but a U on Mo or W can also open a gap in a crystal that is really a metal."], "caution": "Some of these results are doubtful; see the notes after them.", "structure": {"cell": {"a": 8.53, "b": 8.566, "c": 8.849, "alpha": 61.55, "beta": 61.86, "gamma": 60.67}, "sites": [["Mo", "2i", 0.1365, 0.1418, 0.0763], ["Mo", "2i", 0.361, 0.3588, 0.431], ["P", "2i", 0.0346, 0.7492, 0.2507], ["P", "2i", 0.2453, 0.539, 0.7455], ["P", "2i", 0.471, 0.0255, 0.2499], ["O", "2i", 0.0001, 0.1905, 0.9314], ["O", "2i", 0.0813, 0.9071, 0.2379], ["O", "2i", 0.0972, 0.7311, 0.7657], ["O", "2i", 0.1511, 0.2546, 0.5982], ["O", "2i", 0.1893, 0.3806, 0.9137], ["O", "2i", 0.1935, 0.5623, 0.2667], ["O", "2i", 0.248, 0.5297, 0.5759], ["O", "2i", 0.2847, 0.0965, 0.2055], ["O", "2i", 0.3671, 0.9913, 0.925], ["O", "2i", 0.4368, 0.5284, 0.7296], ["O", "2i", 0.462, 0.1771, 0.2999], ["O", "2i", 0.476, 0.8401, 0.401]], "relaxed_in": "r²SCAN+U (U = 2.7 eV on Mo)", "starting_structure": "a calculated one from the Alexandria database"}, "values": {"magnetic_order": "antiferromagnetic", "kind_of_order_is_decided_in_this_method": true, "net_moment_μB_per_formula_unit": 0.0, "site_moments_μB": {"Mo1": [0.53, -0.53], "Mo2": [1.12, -1.12]}, "list_of_orders": [{"order": "spins opposed in all of the Mo1–Mo2 pairs at 4.77 Å, none of the Mo2–Mo2 pairs at 4.91 Å, all of the Mo1–Mo1 pairs at 4.98 Å, all at 5.10 Å and none of the Mo2–Mo2 pairs at 5.14 Å", "energy_meV_per_magnetic_atom": -1.3}, {"order": "spins opposed in all of the Mo1–Mo2 pairs at 4.77 Å, none of the Mo2–Mo2 pairs at 4.91 Å, all of the Mo1–Mo1 pairs at 4.98 Å, all at 5.10 Å and all of the Mo2–Mo2 pairs at 5.14 Å", "energy_meV_per_magnetic_atom": -1.3}, {"order": "spins opposed in all of the Mo1–Mo2 pairs at 4.77 Å, all of the Mo2–Mo2 pairs at 4.91 Å, none of the Mo1–Mo1 pairs at 4.98 Å, all at 5.10 Å and none of the Mo2–Mo2 pairs at 5.14 Å", "energy_meV_per_magnetic_atom": -1.0}, {"order": "the ground state's order (spins opposed in all of the Mo1–Mo2 pairs at 4.77 Å, all of the Mo2–Mo2 pairs at 4.91 Å, all of the Mo1–Mo1 pairs at 4.98 Å, all at 5.10 Å and all of the Mo2–Mo2 pairs at 5.14 Å)", "energy_meV_per_magnetic_atom": -0.8}, {"order": "parallel spins", "energy_meV_per_magnetic_atom": 0}]}, "ground_state": {"method": "r²SCAN+U", "program": "dft", "energy_above_hull_meV_per_atom": 14}, "notes_on_the_results": {"notes": ["By their coarse meshes of k-points, the list's energies can be several meV off.", "Another structure of this formula, one from the Materials Project in space group P2_1/c, lies 14 meV per atom below the crystal.", "Spins are opposed in all of the Mo1–Mo2 pairs at 4.77 Å and in all of the Mo2–Mo2 pairs at 4.91 Å. The spins form alternating (110) layers, 2.7 to 3.4 Å apart.", "No state is clearly lower than this one, of those found from 35 collinear starts. The list's distances and energies, per Mo, are from rougher runs with fewer k-points, on the structure relaxed from parallel spins. With the full k-points, and relaxed only where that promised a gain, this state lies 0.8 meV per Mo below parallel spins. Relaxing this order promised next to no gain, so its structure is the one to which the parallel start relaxed. The order that is lowest in the list has no final run to set against this one, so the pattern of the opposed spins is in doubt. The list leaves out further states, from −0.9 up.", "The electrons with a U may settle in several states, and this is the lowest that a search found in this cell."]}}